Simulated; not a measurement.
{"series": "Zn adatoms at steps of Mg", "what_changes": "the step", "about": "These values are gathered from the members' own records, and the series may have further members that aren't given here. A pair of members is compared in the methods that have both. The methods disagree on it if two put it in opposite orders, each by more than any stated margin, and it's otherwise too close to tell if one is within that margin. Signs are counted likewise. A percentage is null where the mean size is within the margin. Agreement between methods doesn't show that they're right.", "quantities": [{"quantity": "barrier for hopping along the step's foot, in eV", "methods_and_checks": ["Plane-wave PAW in the DFT code. Sites and paths were searched on a learned potential that was corrected to each member's first method, and were converged in every semilocal one, while any hybrid's values are single points. The steps lie only four to six rows apart, and wider terraces weren't tried. That, the slab's thinness and its k-mesh can each move a small value by a large part of itself. A barrier for hopping is the highest saddle on the lowest route that was found from the adatom's lowest site to a copy of it, less that site's energy. Against 5 measured barriers along steps, r²SCAN+rVV10's median error is 35% (0.27 eV), and against 10 measured Ehrlich–Schwoebel barriers it is 0.15 eV (120% of their mean size), with 0.68 eV the worst. PBEsol's are 39% and 136%, and RPBE's 30% and 98%. Always guessing the median measured value would err by 18% and 0.05 eV (44%), so both miss our marks. It was noticed afterwards that one measured descent probably counts from a trap at the step's brink. Counted so, r²SCAN+rVV10's median error falls to 0.10 eV (85%), which still misses. Real steps have kinks, at which descent can be easier."], "members": [{"member": "a B step (with a triangular microfacet) of Mg(0001)", "note": "Its own record lists a doubt, and the adatom is only metastable on the surface.", "r²SCAN+rVV10": 0.216, "PBEsol": 0.206, "RPBE": 0.166}, {"member": "an A step (with a square microfacet) of Mg(0001)", "r²SCAN+rVV10": 0.425, "PBEsol": 0.38, "RPBE": 0.293}], "agreement": {"margin": 0.02, "all methods": {"on_each_member's_sign": {"agree": 2, "disagree": 0}, "on_each_pair's_order": {"agree": 1, "disagree": 0}}, "PBEsol against r²SCAN+rVV10": {"on_each_member's_sign": {"agree": 2, "disagree": 0}, "on_each_pair's_order": {"agree": 1, "disagree": 0}, "mean_difference": -0.0275, "mean_absolute_difference_as_percent_of_the_mean_size": 8.6, "mean_absolute_difference_in_changes_between_members_as_percent_of_their_mean_size": 16.7}, "RPBE against r²SCAN+rVV10": {"on_each_member's_sign": {"agree": 2, "disagree": 0}, "on_each_pair's_order": {"agree": 1, "disagree": 0}, "mean_difference": -0.091, "mean_absolute_difference_as_percent_of_the_mean_size": 28.4, "mean_absolute_difference_in_changes_between_members_as_percent_of_their_mean_size": 39.2}}}, {"quantity": "Ehrlich–Schwoebel barrier, by a hop, in eV", "methods_and_checks": ["Plane-wave PAW in the DFT code. Sites and paths were searched on a learned potential that was corrected to each member's first method, and were converged in every semilocal one, while any hybrid's values are single points. The steps lie only four to six rows apart, and wider terraces weren't tried. That, the slab's thinness and its k-mesh can each move a small value by a large part of itself. An Ehrlich–Schwoebel barrier is the descent's saddle less that of the terrace's hop. Against 5 measured barriers along steps, r²SCAN+rVV10's median error is 35% (0.27 eV), and against 10 measured Ehrlich–Schwoebel barriers it is 0.15 eV (120% of their mean size), with 0.68 eV the worst. PBEsol's are 39% and 136%, and RPBE's 30% and 98%. Always guessing the median measured value would err by 18% and 0.05 eV (44%), so both miss our marks. It was noticed afterwards that one measured descent probably counts from a trap at the step's brink. Counted so, r²SCAN+rVV10's median error falls to 0.10 eV (85%), which still misses. Real steps have kinks, at which descent can be easier."], "members": [{"member": "a B step (with a triangular microfacet) of Mg(0001)", "note": "Its own record lists a doubt, and the adatom is only metastable on the surface.", "r²SCAN+rVV10": 0.059, "PBEsol": 0.077, "RPBE": -0.019}, {"member": "an A step (with a square microfacet) of Mg(0001)", "r²SCAN+rVV10": 0.036, "PBEsol": 0.046, "RPBE": -0.007}], "agreement": {"margin": 0.02, "all methods": {"on_each_member's_sign": {"agree": 0, "disagree": 0, "too_close_to_tell": 2}, "on_each_pair's_order": {"agree": 0, "disagree": 0, "too_close_to_tell": 1}}, "PBEsol against r²SCAN+rVV10": {"on_each_member's_sign": {"agree": 2, "disagree": 0}, "on_each_pair's_order": {"agree": 1, "disagree": 0}, "mean_difference": 0.014, "mean_absolute_difference_as_percent_of_the_mean_size": 29.5, "mean_absolute_difference_in_changes_between_members_as_percent_of_their_mean_size": 34.8}, "RPBE against r²SCAN+rVV10": {"on_each_member's_sign": {"agree": 0, "disagree": 0, "too_close_to_tell": 2}, "on_each_pair's_order": {"agree": 0, "disagree": 0, "too_close_to_tell": 1}, "mean_difference": -0.0605, "mean_absolute_difference_as_percent_of_the_mean_size": 127.4, "mean_absolute_difference_in_changes_between_members_as_percent_of_their_mean_size": 152.2}}}, {"quantity": "Ehrlich–Schwoebel barrier, by exchange, in eV", "methods_and_checks": ["Plane-wave PAW in the DFT code. Sites and paths were searched on a learned potential that was corrected to each member's first method, and were converged in every semilocal one, while any hybrid's values are single points. The steps lie only four to six rows apart, and wider terraces weren't tried. That, the slab's thinness and its k-mesh can each move a small value by a large part of itself. An Ehrlich–Schwoebel barrier is the descent's saddle less that of the terrace's hop. Against 5 measured barriers along steps, r²SCAN+rVV10's median error is 35% (0.27 eV), and against 10 measured Ehrlich–Schwoebel barriers it is 0.15 eV (120% of their mean size), with 0.68 eV the worst. PBEsol's are 39% and 136%, and RPBE's 30% and 98%. Always guessing the median measured value would err by 18% and 0.05 eV (44%), so both miss our marks. It was noticed afterwards that one measured descent probably counts from a trap at the step's brink. Counted so, r²SCAN+rVV10's median error falls to 0.10 eV (85%), which still misses. Real steps have kinks, at which descent can be easier."], "members": [{"member": "a B step (with a triangular microfacet) of Mg(0001)", "note": "Its own record lists a doubt, and the adatom is only metastable on the surface.", "r²SCAN+rVV10": 0.003, "PBEsol": 0.003, "RPBE": -0.038}, {"member": "an A step (with a square microfacet) of Mg(0001)", "r²SCAN+rVV10": 0.005, "PBEsol": 0.006, "RPBE": 0.003}], "agreement": {"margin": 0.02, "all methods": {"on_each_member's_sign": {"agree": 0, "disagree": 0, "too_close_to_tell": 2}, "on_each_pair's_order": {"agree": 0, "disagree": 0, "too_close_to_tell": 1}}, "PBEsol against r²SCAN+rVV10": {"on_each_member's_sign": {"agree": 0, "disagree": 0, "too_close_to_tell": 2}, "on_each_pair's_order": {"agree": 0, "disagree": 0, "too_close_to_tell": 1}, "mean_difference": 0.0005, "mean_absolute_difference_as_percent_of_the_mean_size": null, "mean_absolute_difference_in_changes_between_members_as_percent_of_their_mean_size": null}, "RPBE against r²SCAN+rVV10": {"on_each_member's_sign": {"agree": 0, "disagree": 0, "too_close_to_tell": 2}, "on_each_pair's_order": {"agree": 0, "disagree": 0, "too_close_to_tell": 1}, "mean_difference": -0.0215, "mean_absolute_difference_as_percent_of_the_mean_size": null, "mean_absolute_difference_in_changes_between_members_as_percent_of_their_mean_size": null}}}, {"quantity": "energy at the step's foot, from the terrace, in eV", "methods_and_checks": ["Plane-wave PAW in the DFT code. Sites and paths were searched on a learned potential that was corrected to each member's first method, and were converged in every semilocal one, while any hybrid's values are single points. The steps lie only four to six rows apart, and wider terraces weren't tried. That, the slab's thinness and its k-mesh can each move a small value by a large part of itself. It is negative where the step's foot binds the adatom more strongly than the terrace does. It wasn't checked against measurements."], "members": [{"member": "a B step (with a triangular microfacet) of Mg(0001)", "note": "Its own record lists a doubt, and the adatom is only metastable on the surface.", "r²SCAN+rVV10": -0.783, "PBEsol": -0.729, "RPBE": -0.533}, {"member": "an A step (with a square microfacet) of Mg(0001)", "r²SCAN+rVV10": -0.884, "PBEsol": -0.812, "RPBE": -0.613}], "agreement": {"margin": 0.02, "all methods": {"on_each_member's_sign": {"agree": 2, "disagree": 0}, "on_each_pair's_order": {"agree": 1, "disagree": 0}}, "PBEsol against r²SCAN+rVV10": {"on_each_member's_sign": {"agree": 2, "disagree": 0}, "on_each_pair's_order": {"agree": 1, "disagree": 0}, "mean_difference": 0.063, "mean_absolute_difference_as_percent_of_the_mean_size": 7.6, "mean_absolute_difference_in_changes_between_members_as_percent_of_their_mean_size": 17.8}, "RPBE against r²SCAN+rVV10": {"on_each_member's_sign": {"agree": 2, "disagree": 0}, "on_each_pair's_order": {"agree": 1, "disagree": 0}, "mean_difference": 0.261, "mean_absolute_difference_as_percent_of_the_mean_size": 31.3, "mean_absolute_difference_in_changes_between_members_as_percent_of_their_mean_size": 20.8}}}, {"quantity": "adsorption energy at the step's foot, in eV", "methods_and_checks": ["Plane-wave PAW in the DFT code. Sites and paths were searched on a learned potential that was corrected to each member's first method, and were converged in every semilocal one, while any hybrid's values are single points. The steps lie only four to six rows apart, and wider terraces weren't tried. That, the slab's thinness and its k-mesh can each move a small value by a large part of itself. An adsorption energy is from the clean slab and the free atom, and is negative where the atom binds. Against 26 measured adsorption energies of metal atoms, nearly all on metals, r²SCAN+rVV10's median error is 26% (0.53 eV; always guessing the measured median gives 15%), and it binds too strongly in 21. That misses our mark of 10%."], "members": [{"member": "a B step (with a triangular microfacet) of Mg(0001)", "note": "Its own record lists a doubt, and the adatom is only metastable on the surface.", "r²SCAN+rVV10": -1.374, "PBEsol": -1.336, "RPBE": -0.727}, {"member": "an A step (with a square microfacet) of Mg(0001)", "r²SCAN+rVV10": -1.481, "PBEsol": -1.425, "RPBE": -0.814}], "agreement": {"margin": 0.02, "all methods": {"on_each_member's_sign": {"agree": 2, "disagree": 0}, "on_each_pair's_order": {"agree": 1, "disagree": 0}}, "PBEsol against r²SCAN+rVV10": {"on_each_member's_sign": {"agree": 2, "disagree": 0}, "on_each_pair's_order": {"agree": 1, "disagree": 0}, "mean_difference": 0.047, "mean_absolute_difference_as_percent_of_the_mean_size": 3.3, "mean_absolute_difference_in_changes_between_members_as_percent_of_their_mean_size": 16.8}, "RPBE against r²SCAN+rVV10": {"on_each_member's_sign": {"agree": 2, "disagree": 0}, "on_each_pair's_order": {"agree": 1, "disagree": 0}, "mean_difference": 0.657, "mean_absolute_difference_as_percent_of_the_mean_size": 46.0, "mean_absolute_difference_in_changes_between_members_as_percent_of_their_mean_size": 18.7}}}]}